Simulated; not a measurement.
{"formula": "Ba3SrF8", "space_group": "I4/mmm", "property": "refractive index and optical absorption", "method": {"name": "r²SCAN by independent particles, moved to HSE06's gap, without excitons, local fields, phonons or spin–orbit coupling", "program": "dft", "known_error": "In our tests on 54 crystals with direct gaps over 1.2 eV, it missed the refractive index measured below the gap by 3% on average, while Abbe numbers were about a quarter too high, and absorption near the edge was often only half the measured."}, "notes": ["The onsets rest on HSE06's gap, which is too narrow in such halides, and leave out excitons, which lower a real edge and so take back part of that error. In our tests on five, that gap lay from 1.5 eV under the measured edge of absorption to 0.3 above it.", "The remaining notes are on the crystal's structure and ground state.", "The gap of a halide in r²SCAN is typically 25 to 35% too narrow, by our tests."], "values": {"refractive_index_at_long_wavelengths": 1.5, "electronic_permittivity": 2.24, "refractive_index_at_589_nm": 1.5, "birefringence_at_long_wavelengths": 0.0, "birefringence_at_589_nm": 0.0, "abbe_number": 94, "onset_of_direct_absorption_at_1_per_μm_eV": 8.84, "onset_above_band_gap_eV": 0.17, "onset_of_direct_absorption_at_10_per_μm_eV": 9.52, "direct_absorption_at_589_nm_per_μm": 0, "efficiency_of_an_ideal_solar_cell_0.5_μm_thick_by_direct_absorption_percent": 0.0}, "structure": {"cell": {"a": 6.097, "c": 12.177}, "sites": [["Ba", "2a", 0, 0, 0], ["Ba", "4d", 0, 0.5, 0.25], ["Sr", "2b", 0, 0, 0.5], ["F", "16m", 0.2416, 0.2416, 0.3788]], "relaxed_in": "r²SCAN", "starting_structure": "a calculated one, made by putting other elements into a structure from the Materials Project or the Crystallography Open Database and relaxing it with the learned potential PET-OMat"}, "ground_state": {"method": "r²SCAN", "program": "dft", "energy_above_hull_meV_per_atom": 10, "magnetic_order": "none"}, "notes_on_the_results": {"notes": ["Every transition is moved up by 1.39 eV, which makes the least direct gap 8.83 eV, as in HSE06. The band gap in HSE06 is 8.67 eV, and without phonons nothing is absorbed between the two.", "The transition across r²SCAN's least direct gap, at Γ, is allowed: its Kane energy 2|p|²/m is 5.24 eV, as a mean over polarisations (5.1 across c and 5.6 along c). That is summed over the 3 transitions within about 0.03 eV of the lowest.", "The polarisations' onsets lie close together: their spread, from where one reaches 1 per μm to where all do, is 0.01 eV.", "Up to 16 eV, the mean ε₂, smoothed, has peaks of 1.3 at 10.8 eV, 4.5 at 12.3 eV, 2.3 at 14.5 eV and 2.0 at 15.2 eV."]}, "run_times": {"this_property": ["HSE06 single point with band energies (12 atoms, 3×3×3 k-mesh, bands at 6 k-points): 14 s on 16 vCPUs (AMD EPYC).", "r²SCAN single point with independent-particle optics, 2 runs (12 atoms, 75 k-points): 12 s (1 k-point for the optics, 53 empty bands) and 3.3 min (72 empty bands) on 4 vCPUs (AMD EPYC).", "Together these used 18 vCPU-minutes."]}}